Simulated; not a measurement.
{"formula": "SrCaS2", "space_group": "R-3m", "property": "refractive index and optical absorption", "method": {"name": "r²SCAN+rVV10 by independent particles, moved to HSE06's gap, without excitons, local fields, phonons or spin–orbit coupling", "program": "dft", "known_error": "In our tests on 54 crystals with direct gaps over 1.2 eV, it missed the refractive index measured below the gap by 3% on average, while Abbe numbers were about a quarter too high, and absorption near the edge was often only half the measured."}, "notes": ["The onsets share the error of HSE06's gap. In our tests on 150 semiconductors to which it gave 1 to 4 eV, HSE06 missed the measured gap by 0.3 eV on average, and was up to about 1 eV too narrow in ionic ones.", "Coordinates of k are in the reciprocal axes of the conventional cell.", "The remaining notes are on the crystal's structure and ground state.", "The gap in r²SCAN+rVV10 is typically 20 to 30% too narrow, by our tests."], "structure": {"cell": {"a": 4.133, "c": 20.271}, "sites": [["Sr", "3a", 0, 0, 0], ["Ca", "3b", 0, 0, 0.5], ["S", "6c", 0, 0, 0.2455]], "relaxed_in": "r²SCAN+rVV10", "starting_structure": "a calculated one from the Alexandria database"}, "values": {"refractive_index_at_long_wavelengths": 2.1, "electronic_permittivity": 4.43, "refractive_index_at_589_nm": 2.18, "birefringence_at_long_wavelengths": 0.002, "birefringence_at_589_nm": 0.003, "abbe_number": 19, "onset_of_direct_absorption_at_1_per_μm_eV": 4.09, "onset_above_band_gap_eV": 0.71, "onset_of_direct_absorption_at_10_per_μm_eV": 4.2, "direct_absorption_at_589_nm_per_μm": 0, "efficiency_of_an_ideal_solar_cell_0.5_μm_thick_by_direct_absorption_percent": 0.0}, "ground_state": {"method": "r²SCAN+rVV10", "program": "dft", "energy_above_hull_meV_per_atom": 13, "magnetic_order": "none"}, "notes_on_the_results": {"notes": ["Every transition is moved up by 0.67 eV, which makes the least direct gap 4.09 eV, as in HSE06. The band gap in HSE06 is 3.38 eV, and without phonons nothing is absorbed between the two.", "The transition across r²SCAN+rVV10's least direct gap, at the zone-boundary point k = (0, 0.5, 1), is allowed: its Kane energy 2|p|²/m is 2.19 eV, as a mean over polarisations (1.1 across c and 4.4 along c). Another strong transition lies only 0.03 eV higher, and isn't counted.", "The polarisations' onsets lie close together: their spread, from where one reaches 1 per μm to where all do, is 0.01 eV.", "Up to 11 eV, the mean ε₂, smoothed, has a peak of 6.8 at 7.4 eV."]}, "run_times": {"this_property": ["HSE06 single point (4 atoms, 108 k-points): 7 s on 16 vCPUs (AMD EPYC).", "r²SCAN+rVV10 single point with independent-particle optics, 2 runs (4 atoms, 196 k-points): 10 s (1 k-point for the optics, 19 empty bands) and 58 s (29 empty bands) on 4 vCPUs (AMD EPYC).", "Together these used 6.4 vCPU-minutes."]}}